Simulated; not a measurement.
{"formula": "K3BeZr6Cl15", "space_group": "C2/c", "property": "electric field gradients and quadrupole couplings", "method": {"name": "r²SCAN+rVV10", "program": "dft", "known_error": "In our tests on 74 crystals, 83 quadrupole couplings of various elements lay typically 10% from the measured ones, and within 25% four times in five, though small ones can be far off."}, "notes": ["The gradients are for atoms at rest. Vzz is the tensor's principal value of largest size. A coupling is the size of eQVzz/h, for the isotope's tabulated quadrupole moment Q (Stone, IAEA, INDC(NDS)-0833, 2021). A site's number counts its element's sites in the structure's order.", "The remaining notes are on the crystal's structure and ground state.", "The gap of a halide in r²SCAN+rVV10 is typically 25 to 35% too narrow, by our tests."], "structure": {"cell": {"a": 16.26, "b": 11.357, "c": 13.969, "beta": 92.52}, "sites": [["K", "4e", 0, 0.0573, 0.25], ["K", "8f", 0.1142, 0.2415, 0.5636], ["Be", "4c", 0.25, 0.25, 0], ["Zr", "8f", 0.1335, 0.1343, 0.9996], ["Zr", "8f", 0.1867, 0.3883, 0.0973], ["Zr", "8f", 0.197, 0.3485, 0.8631], ["Cl", "4a", 0, 0, 0], ["Cl", "8f", 0.048, 0.2729, 0.104], ["Cl", "8f", 0.0642, 0.2203, 0.8471], ["Cl", "8f", 0.12, 0.4495, 0.7083], ["Cl", "8f", 0.1225, 0.4905, 0.4565], ["Cl", "8f", 0.1744, 0.0161, 0.1501], ["Cl", "8f", 0.1899, 0.036, 0.4002], ["Cl", "8f", 0.2327, 0.2856, 0.2557]], "relaxed_in": "r²SCAN+rVV10", "starting_structure": "a measured one from the Crystallography Open Database"}, "values": {"sites": {"K1": {"Vzz_1e21_V_per_m2": -0.93, "asymmetry": 0.4, "isotope": "39K", "quadrupole_coupling_size_MHz": 1.36, "highest_NQR_line_MHz": 0.696}, "K2": {"Vzz_1e21_V_per_m2": -1.21, "asymmetry": 0.61, "isotope": "39K", "quadrupole_coupling_size_MHz": 1.77, "highest_NQR_line_MHz": 0.936}, "Be": {"Vzz_1e21_V_per_m2": 0.028, "asymmetry": 0.41, "isotope": "9Be", "quadrupole_coupling_size_MHz": 0.035, "highest_NQR_line_MHz": 0.018}, "Zr1": {"Vzz_1e21_V_per_m2": -9.32, "asymmetry": 0.15, "isotope": "91Zr", "quadrupole_coupling_size_MHz": 39.7, "highest_NQR_line_MHz": 11.8}, "Zr2": {"Vzz_1e21_V_per_m2": -12.5, "asymmetry": 0.28, "isotope": "91Zr", "quadrupole_coupling_size_MHz": 53.4, "highest_NQR_line_MHz": 15.8}, "Zr3": {"Vzz_1e21_V_per_m2": -11.2, "asymmetry": 0.39, "isotope": "91Zr", "quadrupole_coupling_size_MHz": 47.7, "highest_NQR_line_MHz": 13.9}, "Cl1": {"Vzz_1e21_V_per_m2": 7.44, "asymmetry": 0.09, "Vzz_axis": "towards a neighbouring Zr", "isotope": "35Cl", "quadrupole_coupling_size_MHz": 14.7, "highest_NQR_line_MHz": 7.36}, "Cl2": {"Vzz_1e21_V_per_m2": -4.04, "asymmetry": 0.5, "Vzz_axis": "at 87° to its shortest bond (to Zr)", "isotope": "35Cl", "quadrupole_coupling_size_MHz": 7.97, "highest_NQR_line_MHz": 4.15}, "Cl3": {"Vzz_1e21_V_per_m2": -3.32, "asymmetry": 0.72, "Vzz_axis": "at 81° to its shortest bond (to Zr)", "isotope": "35Cl", "quadrupole_coupling_size_MHz": 6.56, "highest_NQR_line_MHz": 3.55}, "Cl4": {"Vzz_1e21_V_per_m2": 7.06, "asymmetry": 0.53, "Vzz_axis": "at 30° to its shortest bond (to Zr)", "isotope": "35Cl", "quadrupole_coupling_size_MHz": 13.9, "highest_NQR_line_MHz": 7.3}, "Cl5": {"Vzz_1e21_V_per_m2": -3.98, "asymmetry": 0.34, "Vzz_axis": "at 84° to its shortest bond (to Zr)", "isotope": "35Cl", "quadrupole_coupling_size_MHz": 7.85, "highest_NQR_line_MHz": 4.0}, "Cl6": {"Vzz_1e21_V_per_m2": -4.33, "asymmetry": 0.63, "Vzz_axis": "at 88° to its shortest bond (to Zr)", "isotope": "35Cl", "quadrupole_coupling_size_MHz": 8.56, "highest_NQR_line_MHz": 4.55}, "Cl7": {"Vzz_1e21_V_per_m2": -4.0, "asymmetry": 0.59, "Vzz_axis": "at 81° to its shortest bond (to Zr)", "isotope": "35Cl", "quadrupole_coupling_size_MHz": 7.91, "highest_NQR_line_MHz": 4.17}, "Cl8": {"Vzz_1e21_V_per_m2": -4.55, "asymmetry": 0.24, "Vzz_axis": "at 83° to its shortest bond (to Zr)", "isotope": "35Cl", "quadrupole_coupling_size_MHz": 8.99, "highest_NQR_line_MHz": 4.54}}}, "ground_state": {"method": "r²SCAN+rVV10", "program": "dft", "energy_above_hull_meV_per_atom": 0, "magnetic_order": "none"}, "notes_on_the_results": {"notes": ["By Löwdin's projections, Cl1's p orbital along the axis of Vzz holds 1.75 electrons, and the two across it 1.92 each on average; Cl4's p orbital along the axis of Vzz holds 1.76 electrons, and the two across it 1.90 each on average; Cl8's p orbital along the axis of Vzz holds 1.87 electrons, and the two across it 1.78 each on average. These counts move charge from anions to cations, so they compare only between sites with like neighbours, and to about 0.03 electron. In our tests an imbalance of under 0.2 electron followed the gradient poorly."]}, "run_times": {"this_property": ["r²SCAN+rVV10 single point with electric field gradients (50 atoms, 32 k-points): 41 s on 16 vCPUs (AMD EPYC).", "r²SCAN+rVV10 single point (50 atoms, 32 k-points): 72 s on 16 vCPUs (AMD EPYC).", "Together these used 30 vCPU-minutes."]}}